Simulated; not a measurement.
{"formula": "Ca2CuIrO6", "space_group": "P2_1/c", "property": "magnetic ground state among collinear orders", "method": {"name": "r²SCAN", "program": "dft", "known_error": "On oxides and halides that come out as metals without a U in our tests, it told rightly whether a magnet has a net moment or is an antiferromagnet in 25 of 44, and gave moments to 32 of 38 that have no magnetic order. Its competing phases and elements may have used one too. Put on one zero, their energies agreed within 0.13 meV per atom in nine of ten, but about one magnetic run in fifty ended in another state."}, "notes": ["The moments are spins alone, and a site's is that within a sphere whose radius is about 0.4 of its atom's shortest bond. That holds only a third to three quarters of a 4d or 5d ion's spin.", "A label such as O2 counts that element's sites, in the structure's order.", "The values with spin–orbit coupling rest on a further run, with no atom moved and the spins started along c. All the others leave it out.", "Without a U, r²SCAN can turn an insulating oxide or halide with moments into a metal.", "The magnetic orders were compared without spin–orbit coupling, which is strong on Ir, and can change which is lowest.", "r²SCAN can give a metal moments that are too large, or that the real one lacks, and can choose the wrong order."], "caution": "Some of these results are doubtful; see the notes after them.", "structure": {"cell": {"a": 5.405, "b": 5.649, "c": 9.205, "beta": 126.04}, "sites": [["Ca", "4e", 0.2628, 0.0635, 0.7493], ["Cu", "2a", 0, 0, 0], ["Ir", "2d", 0.5, 0, 0.5], ["O", "4e", 0.1517, 0.032, 0.2497], ["O", "4e", 0.2564, 0.6892, 0.0479], ["O", "4e", 0.3669, 0.2137, 0.0517]], "relaxed_in": "r²SCAN", "starting_structure": "a calculated one from the Materials Project"}, "values": {"magnetic_order": "antiferromagnetic", "kind_of_order_is_decided_in_this_method": true, "net_moment_μB_per_formula_unit": 0.0, "site_moments_μB": {"Cu": [0.72, -0.72], "Ir": [1.02, -1.02], "O2": [0.24, -0.24], "O3": [0.23, -0.23]}, "with_spin_orbit": {"sizes_of_spin_moments_μB": {"Cu": 0.72, "Ir": 0.95, "O": {"from": 0.01, "to": 0.23}}}, "without_it_on_the_same_k_points": {"sizes_of_spin_moments_μB": {"Cu": 0.72, "Ir": 1.02, "O": {"from": 0.02, "to": 0.24}}}, "list_of_orders": [{"order": "parallel spins", "energy_meV_per_magnetic_atom": 0}, {"order": "the ground state's order (spins opposed in all of the Cu–Ir pairs at 3.78 Å, none at 3.87 Å, none of the Cu–Cu pairs at 5.36 Å and all at 5.41 Å)", "energy_meV_per_magnetic_atom": 6.7}, {"order": "spins opposed in half of the Cu–Ir pairs at 3.78 Å, none at 3.87 Å, none of the Cu–Cu pairs at 5.36 Å and half at 5.41 Å", "energy_meV_per_magnetic_atom": 7.7}, {"order": "Cu opposed to Ir (spins opposed in all of the Cu–Ir pairs at 3.78 Å, all at 3.87 Å, none of the Cu–Cu pairs at 5.36 Å and none at 5.41 Å) (0.5 μB on Cu)", "energy_meV_per_magnetic_atom": 69}]}, "ground_state": {"method": "r²SCAN", "program": "dft", "energy_above_hull_meV_per_atom": 28}, "notes_on_the_results": {"notes": ["By their coarse meshes of k-points, the list's energies can be several meV off.", "In a separate calculation of its elastic constants at 0 K, a strain lowered the structure's energy, so it came out mechanically unstable. These values are for it undistorted.", "Spins are opposed in all of the Cu–Ir pairs at 3.72 Å and in none at 3.91 Å. The spins form alternating (001) layers, 3.7 Å apart. The pairs that O bridges at over 140° are Cu–O–Ir at 3.72 Å (146°), all opposed; and Cu–O–Ir at 3.91 Å (148 to 149°), all parallel.", "This is the lowest state found from 20 collinear starts. The list's distances and energies, per Cu or Ir atom, are from rougher runs with fewer k-points, on the structure relaxed from parallel spins. With the two compared states relaxed and with the full k-points, this state lies 5.4 meV per Cu or Ir atom below parallel spins. The list leaves out further states, from +14.8 up.", "This order ends lower than in the list, after a relaxation that strains the crystal by up to 1.5%."]}}